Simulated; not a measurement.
{"what": "Modifying a surface, as before an etch: O replaced by 2 Cl, on bare α-Al₂O₃(0001)", "coverage": "10 exchanges in the cell, which is 7.3 per nm², or 10/7 for each (1×1) cell of the unreconstructed face", "series": "The coverage changes, through 1, 4, 7 and 10 in the cell.", "method": "Plane-wave PAW DFT in our DFT code, with a smooth cutoff centred on 570 eV, a Γ-centred 2×2 mesh, a dipole correction, and Gaussian smearing of 0.02 eV, extrapolated to zero. Slabs and gases were relaxed in r²SCAN+rVV10. RPBE, rev-vdW-DF2 and HSE06 are single points on the r²SCAN+rVV10 structures and lattice, and of those only rev-vdW-DF2 has dispersion. The cell keeps the untreated lattice, so a modified layer can be strained. Energies have no zero-point, thermal or spin–orbit terms, and none is a barrier. Each slab's energy had a search for lower electronic states, spin-polarised ones included (a lighter one in HSE06). Each gas is the lowest of a few shapes, in each functional's own lowest spin, which needn't be the measured ground state.", "starting_surface": "Al₅₆O₈₄, over 137.0 Å². The slab was cut from the bulk crystal, with 4 Al–O₃–Al layers, of which the lowest is held. Its back is bare and relaxed.", "search": "Basin hopping with short anneals, on the learned potentials PET-MAD-XS and PET-MAD-S (1.6), which have no spin, tried 13,382 structures, with the added atoms on the surface, in its bonds and beneath it. From the lowest, 400 more were tried on another learned potential. In at least one round the lowest there didn't count, as part of its layer had come off or stood too high. The lowest structures at a neighbouring coverage (after a further search) and with other added elements were also tried here, first on a learned potential. The surface's own atoms could move, but none was added or lost beyond the exchange, which fixes only the net composition. A structure didn't count if a molecule had come off, if two like added atoms had bonded, if one lay among the held atoms, or if it stood over 6 Å above the starting top. As that limit had refused lower structures here, a last search of 5,305 more, and then on the other potential, allowed 9 Å. DFT calculated 25 of them and relaxed 13, with PET-MAD-S choosing the optimiser's steps. The lowest in this cell needn't be the real surface's form, nor one that it can reach.", "known_errors": "This surface's values haven't been checked against measurements. On elemental metals, r²SCAN+rVV10 overbound 14 measured adatoms by a mean 12% of their bonds (0.41 eV), and RPBE erred by 5%. Against nine measured enthalpies of reactions among main-group gases, the bare electronic energies were off by a mean 2% (0.16 eV) in r²SCAN+rVV10, 8% in RPBE, 5% in rev-vdW-DF2 and 2% in HSE06. Against four of tungsten's fluorides, which also lack spin–orbit coupling, r²SCAN+rVV10 overbound by a mean 7% (0.9 eV). Removal energies haven't been checked against measurements, and aren't etch rates. They can jump by several eV between coverages, with how well the hole heals. Of about 1,600 whose remaining atoms another calculation also reached, a fifth were over 10% lower with the rest in its lowest known form. RPBE's removal energies can be far below the others'. In one test each on Si, TiN and HfO₂, relaxing the slabs in RPBE at its own volume raised them by 1, 5 and 19% (up to 0.65 eV), which closed under a fifth of that difference. A second search, twice as hard and from another seed, ended over 0.05 eV a cell above or below the first in 3 of 78 plain overlayers, and in 33 of 76 rebuilt layers. Those 33 differed by a median 3% of the mean reaction energy (0.04 eV), and four by over 10%. On the same structures and one k-point, VASP differed from our DFT code by a mean 0.7% in both 173 reaction energies (0.01 eV) and 100 removal energies (0.03 eV). Lower structures can still have been missed. A rebuilt layer's shift of levels depends on the structure that its search ended in, which all the methods share. In 76 such layers a second search moved it by a mean 22% (0.24 eV) in r²SCAN+rVV10, and by up to 2 eV, with a change of sign. It moved 78 plain overlayers' shifts by a mean 4%, and seven of those by 0.05 to 0.5 eV.", "lowest_structure_in_r²SCAN+rVV10": "Back bonds broken in the cell, besides those of the atoms that were exchanged: 5. Added atoms that lie beneath a neighbour: 6. Atoms other than H, N, O, S and halogens that lie over 1.2 Å from the starting places that they best match: 8 Al (up to 5.4 Å; 3 lifted by over 1.5 Å, and at most 4.9). With so many moved, another matching of the atoms could give far fewer broken and new bonds. New bonds among the surface's own atoms: 7 Al–O.", "reaction_energies_eV (negative is downhill)": [{"reaction": "O(surface) + 2 HCl(g) → 2 Cl(surface) + H₂O(g)", "mean_from_the_starting_surface": {"r²SCAN+rVV10": -0.52, "RPBE": -0.29, "rev-vdW-DF2": -0.5, "HSE06": -0.36}, "methods_on_its_sign": "they agree", "mean_from_7_to_10_in_the_cell": {"r²SCAN+rVV10": 0.35, "RPBE": 0.67, "rev-vdW-DF2": 0.32, "HSE06": 0.56}}, {"reaction": "O(surface) + Cl₂(g) → 2 Cl(surface) + 1/2 O₂(g)", "mean_from_the_starting_surface": {"r²SCAN+rVV10": 0.04, "RPBE": 0.26, "rev-vdW-DF2": 0.2, "HSE06": 0.3}, "methods_on_its_sign": "they agree"}], "taking_off_an_atom": {"about": "The energy to take one atom of the surface into the gas, alone or with ligands from within 5 Å. PET-MAD-S ranked up to 12 unlike atoms that have enough within that reach, mostly with only their own and the nearest others, and DFT relaxed what the easiest of those left behind. That had no further search, so each value is an upper bound on its reaction's energy in this cell. A lone atom was taken from a modified site. Bonds and moves are net changes, since a like atom can drop into the hole. Only these products were tried.", "from_this_surface": [{"leaves_as": "AlCl₃(g)", "its_unpaired_electrons_in_r²SCAN+rVV10": 0, "energy_eV": {"r²SCAN+rVV10": 1.47, "RPBE": 0.35, "rev-vdW-DF2": 1.33, "HSE06": 0.82}, "methods_on_the_sign": "they agree", "bonds_cut": {"Al–Cl": 2}, "its_ligands": "It had 3 of its 3 ligands already.", "atoms_tried": 8, "largest_move_of_the_rest_Å": 1.47}]}, "the_modified_layer": {"about": "All in r²SCAN+rVV10, as means over each group. For the surface's own atoms, two numbers are the values before and after the modification. Bonds are judged by distance. A back bond joins two of the starting surface's atoms, other than H and terminal groups, and counts as broken once it's 25% longer or another atom has gone into it. ICOHP (more negative for a stronger covalent bond, and not a bond energy) and the bond order ICOBI come from our DFT code's own, still provisional projection, and compare only between bonds of the same elements. Bader's charges are left out where their basins are in doubt. Löwdin's depend on the projection, and show only trends.", "added_atoms": [{"atoms": "7 Cl, bonded to 2 Al", "height_over_those_Å": 1.28, "Bader_charge_e": -0.83, "Löwdin_charge_e": -0.14, "Cl–Al": {"length_Å": 2.304, "range_Å": [2.16, 2.63], "ICOHP_eV": -4.87, "ICOBI": 0.54}}, {"atoms": "7 Cl, bonded to 1 Al", "height_over_those_Å": 1.05, "Bader_charge_e": -0.82, "Löwdin_charge_e": -0.28, "Cl–Al": {"length_Å": 2.092, "range_Å": [2.07, 2.14], "ICOHP_eV": -7.29, "ICOBI": 0.9}}, {"atoms": "6 Cl, bonded to 2 Al, with at least one of those over 0.6 Å above it", "height_over_those_Å": 0.19, "Bader_charge_e": -0.83, "Löwdin_charge_e": -0.17, "Cl–Al": {"length_Å": 2.32, "range_Å": [2.18, 2.55], "ICOHP_eV": -4.58, "ICOBI": 0.52}}], "lowest_and_highest_added_atom_over_the_starting_top_Å": [0.18, 6.11], "mean_distance_to_the_nearest_like_added_atom_Å": {"Cl": 3.26}, "the_surface's_atoms": [{"atoms": "7 Al, bonded to 1 Cl of the added atoms", "rise_Å": 0.02, "Bader_charge_e": [2.59, 2.58], "change_of_Löwdin_charge_e": -0.08, "back_bonds_an_atom": {"before": 5.6, "kept": 4.3, "lost_in_the_exchange": 1.3}, "kept_back_bonds": {"to": "O", "length_Å": [1.885, 1.869], "ICOHP_eV": [-4.91, -5.0], "ICOBI": [0.418, 0.44]}}, {"atoms": "2 Al, bonded to 2 Cl of the added atoms", "rise_Å": 0.76, "Bader_charge_e": [2.55, 2.55], "change_of_Löwdin_charge_e": -0.33, "back_bonds_an_atom": {"before": 3.0, "kept": 2.0, "lost_in_the_exchange": 1.0, "new": {"O": 0.5}}, "kept_back_bonds": {"to": "O", "length_Å": [1.687, 1.752], "ICOHP_eV": [-6.94, -5.9], "ICOBI": [0.701, 0.559]}}, {"atoms": "2 Al, bonded to 3 Cl of the added atoms", "rise_Å": 0.52, "Bader_charge_e": [2.57, 2.55], "change_of_Löwdin_charge_e": -0.32, "back_bonds_an_atom": {"before": 4.5, "kept": 2.0, "broken": 0.5, "lost_in_the_exchange": 2.0, "new": {"O": 1.0}}, "kept_back_bonds": {"to": "O", "length_Å": [1.822, 1.955], "ICOHP_eV": [-5.48, -4.17], "ICOBI": [0.514, 0.391]}}, {"atoms": "1 lifted Al, bonded to 3 Cl of the added atoms", "rise_Å": 1.71, "Bader_charge_e": [2.55, 2.5], "change_of_Löwdin_charge_e": -0.46, "back_bonds_an_atom": {"before": 3.0, "kept": 1.0, "lost_in_the_exchange": 2.0}, "kept_back_bonds": {"to": "O", "length_Å": [1.687, 1.768], "ICOHP_eV": [-6.93, -5.72], "ICOBI": [0.701, 0.577]}}, {"atoms": "2 lifted Al, bonded to 4 Cl of the added atoms", "rise_Å": 4.6, "Bader_charge_e": [2.57, 2.47], "change_of_Löwdin_charge_e": -0.46, "back_bonds_an_atom": {"before": 4.5, "kept": 0.0, "broken": 2.0, "lost_in_the_exchange": 2.5}}, {"atoms": "1 Al, bonded to 5 Cl of the added atoms", "rise_Å": 1.47, "Bader_charge_e": [2.55, 2.52], "change_of_Löwdin_charge_e": -0.55, "back_bonds_an_atom": {"before": 3.0, "kept": 0.0, "lost_in_the_exchange": 3.0, "new": {"O": 1.0}}}], "broken_back_bonds_in_the_cell": 5}, "levels_eV": {"about": "The edges are the highest filled and lowest empty levels on the mesh, from the vacuum over the top face. The whole slab's are often states of its untreated back, so the upper half's take only levels with a third or more of their weight above about the starting slab's middle, and can jump by 1 eV or more as a level crosses that share. They are a thin slab's, which may be surface states, and aren't the bulk's ionisation energy or electron affinity.", "edges": {"r²SCAN+rVV10": {"before": {"whole_slab": [-6.65, -1.29], "upper_half": [-6.65, -1.29]}, "after": {"whole_slab": [-8.15, -4.83], "upper_half": [-8.15, -3.4]}}, "HSE06": {"before": {"whole_slab": [-7.37, -1.19], "upper_half": [-7.37, -1.19]}, "after": {"whole_slab": [-8.78, -4.83], "upper_half": [-8.78, -3.26]}}}, "rise_of_the_vacuum_level_over_the_held_atoms'_potential": {"r²SCAN+rVV10": 3.62, "RPBE": 3.55, "rev-vdW-DF2": 3.41, "HSE06": 3.71}}, "other_structures": {"others_that_r²SCAN+rVV10_relaxed_to_within_0.01_to_0.2_eV_a_cell": 1, "some_with_other_sites_or_bonds (which needn't be the next lowest)": [{"r²SCAN+rVV10_energy_above_this_one_eV_a_cell": 0.12, "added_atoms": "7 Cl bonded to 1 Al; 7 Cl bonded to 2 Al; 5 Cl bonded to 2 Al, with at least one of those over 0.6 Å above it; 1 Cl bonded to 3 Al. Broken bonds of the surface's own: 6. New ones: 8."}, {"r²SCAN+rVV10_energy_above_this_one_eV_a_cell": 5.9, "added_atoms": "10 Cl bonded to 2 Al; 6 Cl bonded to 1 Al; 3 Cl bonded to 3 Al; 1 Cl bonded to 4 Al. Broken bonds of the surface's own: 0."}]}, "structure": {"about": "Relaxed in r²SCAN+rVV10, in Cartesian Å, and without its 63 deepest atoms.", "cell": [[12.576, 0.0, 0.0], [-6.288, 10.891, 0.0], [0.0, 0.0, 26.0]], "added": ["Cl 2.34 1.82 14.88", "Cl 8.54 4.25 14.26", "Cl -1.59 6.52 12.96", "Cl -0.72 1.74 12.92", "Cl -4.28 10.48 12.13", "Cl 7.78 6.33 11.46", "Cl 2.32 2.70 11.43", "Cl 8.17 0.52 11.43", "Cl 1.16 8.09 11.41", "Cl 4.20 5.80 11.35", "Cl 6.55 3.36 11.25", "Cl 4.53 9.26 11.22", "Cl 9.75 3.87 10.94", "Cl 4.87 0.64 10.91", "Cl 0.43 0.31 9.44", "Cl -3.02 9.34 9.43", "Cl -1.42 6.38 9.42", "Cl 6.84 8.09 8.98", "Cl 10.25 1.48 8.94", "Cl 0.40 3.56 8.94"], "others": ["Al 1.34 1.53 13.09", "Al 9.34 5.27 12.64", "Al 2.62 9.65 10.47", "Al 2.67 0.79 10.23", "Al 7.86 4.58 9.74", "Al 6.33 1.85 9.61", "Al 0.39 7.57 9.44", "Al 4.46 5.72 9.27", "O 2.34 9.28 8.76", "O 6.16 5.15 8.72", "O -0.18 9.01 8.64", "O 7.68 3.11 8.63", "O 7.16 0.63 8.62", "O 2.87 1.45 8.59", "O 1.58 6.65 8.59", "O 8.67 5.73 8.57", "O 3.24 4.63 8.56", "O 5.21 2.67 8.53", "O 4.30 7.30 8.46", "Al 3.62 3.03 7.88", "Al -0.32 1.74 7.82", "Al 2.74 7.78 7.79", "Al 8.32 1.67 7.74", "Al -1.65 9.27 7.73", "Al 7.20 6.25 7.71", "Al 1.01 9.98 7.63", "Al 1.81 5.21 7.46", "Al 6.27 3.63 7.39", "Al -2.71 6.43 7.39", "Al 5.38 8.25 7.28", "Al 2.65 0.60 7.07", "O -1.57 7.82 6.62", "O -3.19 9.83 6.55", "O -0.73 10.33 6.54", "O 1.03 1.10 6.53", "O 2.24 3.56 6.52", "O 8.44 0.17 6.51", "O 8.34 7.16 6.49", "O 3.83 8.78 6.49", "O 1.35 8.34 6.49", "O 0.32 5.67 6.45", "O 5.84 6.69 6.42", "O 4.74 4.09 6.42", "O 7.41 4.79 6.42", "O 2.97 6.36 6.41", "O 6.56 9.36 6.41", "O 6.72 2.07 6.39", "O -0.58 3.02 6.39", "O -2.32 5.06 6.39", "O 11.17 0.55 6.38", "O 3.88 1.67 6.35", "O 9.19 2.55 6.34", "Al 0.06 7.28 5.70", "Al 3.58 10.33 5.66", "Al -4.50 8.76 5.65", "Al 5.42 1.05 5.63", "Al 4.47 5.71 5.63", "Al 8.91 4.21 5.61", "Al 1.01 2.69 5.55", "Al 10.74 2.08 5.54", "Al -0.83 4.75 5.41", "Al 6.29 10.78 5.31", "Al 3.66 3.15 5.19", "Al 2.69 7.78 5.19", "Al 7.99 1.58 5.17", "Al -1.80 9.35 5.16", "Al 7.16 6.21 5.13"]}, "beyond_DFT": {"method": "The RPA is exact exchange and the random-phase approximation's correlation on PBEsol's orbitals, in our DFT code, as single points without spin on the r²SCAN+rVV10 structures, and rSE adds renormalised single excitations. The slabs have one shifted k-point, or 2×2 where that needed a large correction, and 10 Å or more of vacuum, and the response a cutoff of 200 eV, with our DFT code's own corrections for the mesh and that cutoff. A 2×2 mesh moved three such energies by at most 2%, and six with large corrections by 1 to 22% (about 0.02 eV at most). 400 eV moved three on Si(100) by about 1%. These values haven't been checked against measurements.", "k_mesh": "1×1", "reaction": "O(surface) + 2 HCl(g) → 2 Cl(surface) + H₂O(g)", "mean_from_the_starting_surface_eV": {"RPA": -0.36, "RPA+rSE": -0.38}}, "run_times": ["r²SCAN+rVV10 relaxation of the starting surface in our DFT code, with other functionals' single points (140 atoms): 652 s on 16 vCPUs (AMD EPYC).", "r²SCAN+rVV10 relaxations of a gas in our DFT code, with other functionals' single points, 5 runs (2 to 4 atoms): 64 to 800 s each on 8 vCPUs (AMD EPYC).", "relaxations with the treatment undone, on the learned potential PET-MAD-S (1.6): 198 s on 16 vCPUs (AMD EPYC 9755).", "HSE06 single points in our DFT code, from r²SCAN+rVV10's states (140 atoms): 32 s on one H200.", "basin hopping on the learned potentials PET-MAD-XS and PET-MAD-S (1.6), 3 runs (150 atoms): 4,247 to 11,076 s each on 16 vCPUs (AMD EPYC, Intel Xeon).", "random changes to structures, with no calculation, 3 runs: 10 to 15 s each on 4 vCPUs (AMD EPYC, AMD EPYC 9755).", "relaxations with a learned potential, and not DFT, 6 runs (150 atoms): 2 to 36 s each on one shared H100.", "r²SCAN+rVV10 relaxations of a coverage's candidates in our DFT code, with other functionals' single points, 2 runs (150 atoms): 1,749 to 3,355 s each on 16 vCPUs (AMD EPYC 9755, Intel Xeon).", "basin hopping on the learned potentials PET-MAD-XS and PET-MAD-S (1.6) (150 atoms): 5,464 s on 32 vCPUs (AMD EPYC).", "r²SCAN+rVV10 relaxations of the surfaces that products leave behind, in our DFT code, with other functionals' single points (146 atoms): 1,393 s on 16 vCPUs (AMD EPYC 9755).", "HSE06 single points in our DFT code, from r²SCAN+rVV10's states (150 atoms): 63 s on one H100.", "the RPA on PBEsol's orbitals, in our DFT code, 3 runs (2 to 150 atoms): 12 to 77 s each on one H100.", "the RPA on PBEsol's orbitals, in our DFT code (140 atoms): 73 s on one H200."]}